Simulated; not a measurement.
{"formula": "PdHCl5", "space_group": "Cm", "property": "relaxed structure and formation energy", "method": {"name": "r²SCAN+rVV10", "program": "dft", "known_error": "On molecular and organic crystals with hydrogen in our tests, none with a Hubbard U, it put 14 formation energies 0.1 eV per atom below their measured enthalpies, and made volumes 5% too small, on average. Its competing phases and elements may have used any of our builds. Put on one zero, their energies agreed within 0.13 meV per atom in nine of ten, but about one magnetic run in fifty ended in another state."}, "notes": ["The hull is built from a list of measured and predicted phases of these elements, in the same method. Most of those were relaxed by a learned potential and then loosely by DFT, which in a few left the potential's cell as it was.", "In our tests the cohesive energies of 22 transition metals missed by 0.4 eV per atom on average, and a compound carries its elements' errors in proportion.", "A label such as Cl1 counts that element's sites, in the structure's order.", "The formation energy is relative to fcc Pd (ferromagnetic in r²SCAN+rVV10, unlike the real metal; the moments lower that metal by about 10 meV per Pd atom), H₂ molecules and Cl₂ molecules.", "Our list of phases has no other structure of this formula, so none was compared."], "caution": "Some of these results are doubtful; see the notes after them.", "structure": {"cell": {"a": 11.133, "b": 3.53, "c": 8.229, "beta": 116.09}, "sites": [["Pd", "2a", 0, 0, 0], ["H", "2a", 0.0952, 0, 0.4512], ["Cl", "2a", 0.1954, 0, 0.2696], ["Cl", "2a", 0.4145, 0, 0.1097], ["Cl", "2a", 0.5859, 0, 0.8907], ["Cl", "2a", 0.8049, 0, 0.7327], ["Cl", "2a", 0.9986, 0, 0.5002]], "relaxed_in": "r²SCAN+rVV10", "before_relaxation": {"source": "a calculated one from the Alexandria database", "space_group": "Cc", "cell": {"a": 15.255, "b": 3.581, "c": 14.807, "beta": 104.74}, "sites": [["Pd", "4a", 0, 0.2346, 0], ["H", "4a", 0.1574, 0.0406, 0.334], ["Cl", "4a", 0.0279, 0.2351, 0.8512], ["Cl", "4a", 0.1061, 0.2618, 0.5488], ["Cl", "4a", 0.2251, 0.2056, 0.311], ["Cl", "4a", 0.3948, 0.2367, 0.9511], ["Cl", "4a", 0.4692, 0.2633, 0.646]]}}, "values": {"formation_energy_eV_per_atom": -0.528, "energy_above_hull_meV_per_atom": 60, "cohesive_energy_eV_per_atom": 2.43, "band_gap_eV": 0.0, "states_at_fermi_level_per_eV_per_atom": 0.31, "unenhanced_sommerfeld_coefficient_mJ_per_K2_per_mol_of_atoms": 0.74, "density_g_per_cm3": 3.25, "volume_Å3_per_atom": 20.75, "magnetic_order": "none", "dimensions_of_bonding": 1, "is_polar": true, "nearest_neighbours_Å": {"H–Cl": 1.3, "Pd–Cl": 2.31}, "neighbours": {"Pd": "6 Cl at 2.31 to 2.37 Å [PdCl₆ octahedron, angles 83 to 97°]", "H": "1 Cl at 1.30 Å, facing 1 Cl at 2.22 Å (Cl–H···Cl 159°)", "Cl1": "1 H at 2.22 Å (bonded to another atom) and 1 Pd at 2.33 Å", "Cl2 and Cl3": "2 Pd at 2.36 to 2.37 Å (97° apart)", "Cl4": "1 Pd at 2.31 Å", "Cl5": "1 H at 1.30 Å"}, "shortest_distances_of_other_pairs_Å": {"Pd–Pd": 3.53}, "lowest_mixture_of_other_formulas": [{"formula": "PdCl3", "space_group": "C2/c", "share_of_atoms": 0.571, "formation_energy_eV_per_atom": -0.661, "structure_is_by_analogy": true}, {"formula": "HCl", "space_group": "Cmc2_1", "share_of_atoms": 0.286, "formation_energy_eV_per_atom": -0.632, "structure_is_from": "the Materials Project"}, {"formula": "Cl2", "space_group": "Cmce", "share_of_atoms": 0.143, "formation_energy_eV_per_atom": -0.207, "structure_is_from": "the Materials Project"}], "energy_above_that_mixture_meV_per_atom": 60}, "notes_on_the_results": {"notes": ["DFT reaches this structure both by itself and after a learned potential has taken the relaxation's first steps. No distortion of lower symmetry was looked for, except any that an order of spins or orbitals brings, so the crystal may be unstable against one.", "The states at the Fermi level are averaged over about 0.1 eV. Its bands overlap so little that this average may be what gives it most of them, so they and the Sommerfeld coefficient are only rough.", "The crystal's relaxation began in space group Cc with 14 atoms in the primitive cell, and ended within 0.03 Å of the higher symmetry of space group Cm.", "Through its 6 Cl, Pd shares edges with 2 Pd.", "The strongest bonds, judged by their lengths, form chains and separate HCl groups, and the shortest contact between those is H–Cl at 2.22 Å. Between atoms other than H it is Cl–Cl at 3.23 Å.", "No lower state came from starting with parallel or opposed spins.", "Any gap is under 0.05 eV, as the valence and conduction bands touch or nearly do.", "In our runs, under 1% of the halogen-rich crystals that began from a measured structure were metals without moments. So the real crystal may distort, split its valences or take moments, and have a gap, though HSE06 seldom opened one in such a metal's own structure."]}, "run_times": {"relaxation_and_ground_state": ["The learned potential PET-MAD, first guess at the structure, which DFT may not use (14 atoms): 14 s on 4 vCPUs (Intel Xeon).", "r²SCAN+rVV10 single point, 9 runs: from 4 s (7 atoms, 120 k-points, light settings) to 49 s (14 atoms, 40 k-points, spin-polarised) on 4 vCPUs, summing to 2.0 min.", "r²SCAN+rVV10 single point, 14 runs: from 8 s (14 atoms, 60 k-points, spin-polarised, light settings) to 27 s (28 atoms, 40 k-points, spin-polarised, light settings) on 16 vCPUs (Intel Xeon), summing to 3.8 min.", "r²SCAN+rVV10 relaxation, 10 runs: from 13 s (14 atoms, 60 k-points, 6 steps) to 2.6 min (14 atoms, 144 k-points, spin-polarised, 11 steps) on 16 vCPUs (Intel Xeon), summing to 8.9 min.", "r²SCAN+rVV10 single point with band energies (7 atoms, 300 k-points, bands at 426 k-points): 16 s on 16 vCPUs (Intel Xeon).", "Together these used 3.6 vCPU-hours."]}}